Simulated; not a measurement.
{"formula": "Sc6Au2CO", "space_group": "Fm-3m", "property": "magnetic ground state among collinear orders", "method": {"name": "r²SCAN", "program": "dft", "known_error": "On metals with no moment on V to Ni or in an f shell in our tests, it told rightly whether a magnet has a net moment or is an antiferromagnet in 4 of 7, gave moments to 7 of 18 that have no magnetic order, and made weak magnets' moments several times too large. Its competing phases and elements may have used any of our builds. Put on one zero, their energies agreed within 0.13 meV per atom in nine of ten, but about one magnetic run in fifty ended in another state."}, "notes": ["The moments are spins alone, and a site's is that within a sphere whose radius is about 0.4 of its atom's shortest bond.", "The values with spin–orbit coupling rest on a further run, with no atom moved and the spins started along c. All the others leave it out."], "caution": "Some of these results are doubtful; see the notes after them.", "structure": {"cell": {"a": 8.828}, "sites": [["Sc", "24e", 0.2481, 0, 0], ["Au", "8c", 0.25, 0.25, 0.25], ["C", "4a", 0, 0, 0], ["O", "4b", 0.5, 0.5, 0.5]], "relaxed_in": "r²SCAN", "starting_structure": "a calculated one from the Alexandria database"}, "values": {"magnetic_order": "ferromagnetic", "kind_of_order_is_decided_in_this_method": false, "net_moment_μB_per_formula_unit": 1.69, "magnetisation_T": 0.11, "site_moments_μB": {"Sc": 0.1, "Au": 0.06}, "spin_polarisation_at_fermi_level_percent": -67, "with_spin_orbit": {"net_spin_moment_μB_per_formula_unit": 1.38}, "without_it_on_the_same_k_points": {"net_spin_moment_μB_per_formula_unit": 1.81}, "list_of_orders": [{"order": "parallel spins", "energy_meV_per_magnetic_atom": 0}, {"order": "no moments", "energy_meV_per_magnetic_atom": 6.4}]}, "ground_state": {"method": "r²SCAN", "program": "dft", "energy_above_hull_meV_per_atom": 40}, "notes_on_the_results": {"notes": ["By their coarse meshes of k-points, the list's energies can be several meV off.", "The polarisation is averaged over about 0.1 eV, and is negative since it favours the minority spin.", "The magnetic order is undecided, since a rougher run with opposed spins, which are slight within the atomic spheres, ended near or below parallel spins and wasn't followed up. The values are for the lowest of the other states. The pairs that O bridges at over 140° are Sc–O–Sc at 4.45 Å (180°). DFT often gives a metal weak moments that the real one lacks, so this one's may not be real.", "No state is clearly lower than this one, of those found from seven collinear starts. The list's distances and energies, per Sc or Au atom, are from rougher runs with fewer k-points, on the structure relaxed from parallel spins. With the full k-points, and relaxed only where that promised a gain, the best other state lies 5.4 meV per Sc or Au atom higher. One rougher run, whose opposed spins are slight within the atomic spheres, ended 2.1 meV per Sc or Au atom above parallel spins, and isn't counted among the other states. So parallel spins may lead by less or not at all."]}}